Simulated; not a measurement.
{"formula": "C14H14N2O2S", "space_group": "P-1", "property": "effective masses", "method": {"name": "r²SCAN+rVV10 without spin–orbit coupling or phonons, as the bare bands' conductivity masses, averaged over each edge's carriers at 300 K", "program": "The DFT code and BoltzTraP2 26.3.1"}, "notes": ["A carrier's mass is the harmonic mean over directions.", "The distance to the next band is the least at one k-point, among the states within 0.1 eV of the edge.", "Values are capped at 50 mₑ. A heavier mass is only rough, and the interpolation's noise can make it far too light.", "Coordinates of k are in the reciprocal axes of the conventional cell.", "The remaining notes are on the crystal's structure and ground state.", "In a crystal of molecules, the gap in r²SCAN+rVV10 was typically 35 to 45% narrower than by G₀W₀ in our tests."], "caution": "Some of these results are doubtful; see the notes after them.", "values": {"electron_mass_mₑ": 2.4, "electron_masses_by_direction_mₑ": {"at 2° from a": 0.87, "at 3° from the normal to the ab plane": 11, "at 4° from b": "over 50"}, "electron_density_of_states_mass_mₑ": 3.8, "effective_density_of_conduction_states_at_300_K_per_cm3": 1.9e+20, "conduction_bottom_at": "Γ", "distance_to_the_next_conduction_band_eV": 0.1, "hole_mass_mₑ": 8.9, "hole_masses_by_direction_mₑ": {"along [1−11]": 3.2, "at 25° from the normal to the bc plane": "over 50", "at 15° from [011]": "over 50"}, "hole_density_of_states_mass_mₑ": 11, "effective_density_of_valence_states_at_300_K_per_cm3": 9e+20, "valence_top_at": "zone-boundary point k = (0.5, 0, 0.5)", "distance_to_the_next_valence_band_eV": 0.03}, "structure": {"cell": {"a": 6.415, "b": 9.468, "c": 10.622, "alpha": 78.79, "beta": 80.5, "gamma": 85.03}, "sites": [["C", "2i", 0.0016, 0.2581, 0.1602], ["C", "2i", 0.093, 0.1183, 0.1639], ["C", "2i", 0.0872, 0.3551, 0.2195], ["C", "2i", 0.1079, 0.7955, 0.4631], ["C", "2i", 0.2098, 0.6539, 0.4303], ["C", "2i", 0.2762, 0.5723, 0.8959], ["C", "2i", 0.2675, 0.0767, 0.2258], ["C", "2i", 0.2617, 0.3115, 0.2816], ["C", "2i", 0.3356, 0.7122, 0.183], ["C", "2i", 0.3554, 0.1718, 0.2858], ["C", "2i", 0.3776, 0.6891, 0.3132], ["C", "2i", 0.4189, 0.2804, 0.681], ["C", "2i", 0.4623, 0.8793, 0.6506], ["C", "2i", 0.5055, 0.7601, 0.0937], ["H", "2i", 0.0233, 0.0437, 0.1195], ["H", "2i", 0.0177, 0.4638, 0.2172], ["H", "2i", 0.0852, 0.5961, 0.4072], ["H", "2i", 0.1454, 0.9639, 0.5524], ["H", "2i", 0.178, 0.4852, 0.95], ["H", "2i", 0.1843, 0.6972, 0.1564], ["H", "2i", 0.2778, 0.5904, 0.5124], ["H", "2i", 0.3223, 0.5576, 0.7953], ["H", "2i", 0.3378, -0.0318, 0.2283], ["H", "2i", 0.328, 0.3866, 0.3273], ["H", "2i", 0.4168, 0.572, 0.9403], ["H", "2i", 0.3453, 0.2814, 0.5965], ["H", "2i", 0.3983, 0.9891, 0.6572], ["H", "2i", 0.516, 0.788, -0.0106], ["O", "2i", 0.052, 0.1474, 0.5813], ["O", "2i", 0.1689, 0.7094, 0.9018], ["N", "2i", 0.2057, 0.863, 0.5357], ["N", "2i", 0.3781, 0.8004, 0.589], ["S", "2i", 0.2829, 0.2218, 0.8324]], "relaxed_in": "r²SCAN+rVV10", "starting_structure": "a measured one from the Crystallography Open Database"}, "ground_state": {"method": "r²SCAN+rVV10", "program": "dft", "energy_above_hull_meV_per_atom": 237, "magnetic_order": "none"}, "notes_on_the_results": {"notes": ["Electrons, whose edge lies at Γ: 0.87 mₑ at 2° from a, 10.8 at 3° from the normal to the ab plane and 62 at 4° from b, with a harmonic mean of 2.38. Their density-of-states mass, with all bands and valleys, is 3.81 mₑ. At the edge's own wavevector, the next band lies 0.18 eV higher. Among the states within 0.1 eV of the edge, that vertical distance falls to about 0.10 eV.", "Holes, whose edge lies at the zone-boundary point k = (0.5, 0, 0.5): 3.23 mₑ along [1−11], 54 at 25° from the normal to the bc plane and 94 at 15° from [011], with a harmonic mean of 8.86. Their density-of-states mass, with all bands and valleys, is 10.8 mₑ. At the edge's own wavevector, the next band lies 0.17 eV lower. Among the states within 0.1 eV of the edge, that vertical distance falls to about 0.03 eV.", "The remaining notes are on the crystal's structure and ground state.", "Its volume ends 8% smaller than in the measured structure from which it began. The calculation leaves out thermal and zero-point expansion."], "on_the_method": {"known_error": "We have no test on crystals of molecules or on bands as narrow as its holes', whose masses depend strongly on the functional, and whose real carriers often hop as small polarons."}}, "run_times": {"this_property": ["r²SCAN+rVV10 single point with band energies, 6 runs (66 atoms, 18 k-points): from 7 s (bands at 1 k-point) to 57 s (bands at 305 k-points) on 16 vCPUs, summing to 3.8 min.", "BoltzTraP2, band interpolation and Boltzmann transport (66 atoms, 4 bands, 517 irreducible k-points): 4 s on 4 vCPUs (AMD EPYC).", "Together these used 60 vCPU-minutes."]}}